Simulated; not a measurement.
{"formula": "Cu2MnAlTe4", "space_group": "I-42m", "property": "Bader charges", "method": {"name": "r²SCAN+rVV10, with Bader's analysis of the density", "program": "our DFT code", "known_error": "In our tests on over 100 crystals, our DFT code's and VASP's mean charges of an element differed by 0.01 e in the median, and by about 0.3 e at most, in perchlorates, where our DFT code's match a calculation with all the electrons."}, "notes": ["A Bader charge is not an oxidation state: in a salt it's usually smaller, and in an alloy it also counts how the atoms share the space.", "Our own script averages the atoms' charges, and gives any maximum of the density on a bond between two like atoms of a non-metal or metalloid to those atoms.", "Electrons between the atoms, as in an electride, count as an atom's unless the density has a maximum there.", "The values leave out spin–orbit coupling.", "The remaining notes are on the crystal's structure and ground state.", "r²SCAN+rVV10 can give a metal moments that are too large, or that the real one lacks, and can choose the wrong order."], "values": {"mean_charges_e": {"Cu": 0.24, "Mn": 0.93, "Al": 1.96, "Te": -0.84}, "mean_basin_volumes_Å3": {"Cu": 16.7, "Mn": 16.6, "Al": 8.7, "Te": 39.8}}, "structure": {"cell": {"a": 6.026, "c": 11.99}, "sites": [["Cu", "4d", 0, 0.5, 0.25], ["Mn", "2a", 0, 0, 0], ["Al", "2b", 0, 0, 0.5], ["Te", "8i", 0.2464, 0.2464, 0.3682]], "relaxed_in": "r²SCAN+rVV10", "starting_structure": "a calculated one from the Alexandria database"}, "ground_state": {"method": "r²SCAN+rVV10", "program": "our DFT code", "energy_above_hull_meV_per_atom": 30, "magnetic_order": "ferromagnetic"}, "run_times": {"this_property": ["Our DFT code, r²SCAN+rVV10 single point with Bader charges (8 atoms, 400 k-points, spin-polarised): 42 s on 16 vCPUs (AMD EPYC)."]}}